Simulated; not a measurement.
{"formula": "Sr2La2CoW2O12", "space_group": "R-3m", "property": "Bader charges", "method": {"name": "r²SCAN+U (U = 2.3 eV on Co and 3 eV on W), with Bader's analysis of the density", "program": "our DFT code", "known_error": "In our tests on over 100 crystals, our DFT code's and VASP's mean charges of an element differed by 0.01 e in the median, and by about 0.3 e at most, in perchlorates, where our DFT code's match a calculation with all the electrons."}, "notes": ["Sites are numbered by element in the order of the structure's list, and are given only where an element's atoms differ by 0.05 e or more.", "A Bader charge is not an oxidation state: in a salt it's usually smaller, and in an alloy it also counts how the atoms share the space.", "Our own script averages the atoms' charges, and gives any maximum of the density on a bond between two like atoms of a non-metal or metalloid to those atoms.", "The values leave out spin–orbit coupling.", "The remaining notes are on the crystal's structure and ground state.", "In our tests on oxides, the gap in r²SCAN with a U missed measured ones by 0.5 eV on average, and was about as often too wide as too narrow.", "r²SCAN+U can choose the wrong magnetic order, or give one to a crystal that really has none."], "caution": "The crystal's structure or ground state is in some doubt; see the notes after the results.", "values": {"mean_charges_e": {"Sr": 1.66, "La": 2.2, "Co": 1.44, "W": 3.16, "O": -1.29}, "charges_of_unlike_sites_e": {"O1": -1.34, "O2": -1.24}, "mean_basin_volumes_Å3": {"Sr": 16.3, "La": 17.6, "Co": 8.1, "W": 8.4, "O": 12.4}}, "structure": {"cell": {"a": 5.587, "c": 26.792}, "sites": [["Sr", "6c", 0, 0, 0.1356], ["La", "6c", 0, 0, 0.2923], ["Co", "3a", 0, 0, 0], ["W", "6c", 0, 0, 0.4222], ["O", "18h", 0.1558, 0.8442, 0.6261], ["O", "18h", 0.165, 0.835, 0.212]], "relaxed_in": "r²SCAN+U (U = 2.3 eV on Co and 3 eV on W)", "starting_structure": "a calculated one from the Open Quantum Materials Database"}, "ground_state": {"method": "r²SCAN+U", "program": "our DFT code", "energy_above_hull_meV_per_atom": 37, "magnetic_order": "ferromagnetic", "kind_of_order_is_decided_in_this_method": false}, "notes_on_the_results": {"notes": ["The remaining notes are on the crystal's structure and ground state.", "The magnetic order is undecided, since the lowest states are too close to rank with confidence."]}, "run_times": {"this_property": ["Our DFT code, r²SCAN+U single point with Bader charges (19 atoms, 196 k-points, spin-polarised): 24 s on 16 vCPUs (AMD EPYC)."]}}